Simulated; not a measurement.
{"title": "SnCl₄(g) → SnCl₃* + Cl*, at the two atoms of one dimer (bare Ge and bare Ge) on otherwise Cl-covered Ge(001)-2×1", "sort": "dissociative adsorption", "process": "epitaxy on Ge from the vapour, or its doping, pretreatment or contamination", "equation": "SnCl₄(g) → SnCl₃* + Cl*", "surface": "Cl-covered Ge(001)-2×1: rows of dimers, eight to a cell. Each dangling bond bears Cl, except at the reacting site. The site is the two atoms of one dimer (Ge and Ge), which are bare. What it costs to uncover a site isn't counted. In the equation, * marks a group on the surface.", "molecules": ["tin tetrachloride"], "series": [{"series": "dissociative adsorption, as the cover of the other sites changes (reaction: SnCl₄(g) → SnCl₃* + Cl*; crystal: Ge; face: (001)-2×1; at the two atoms of one dimer (bare Ge and bare Ge))", "what_changes": "the cover of the other sites", "here": "Cl"}, {"series": "dissociative adsorption, as the crystal changes (reaction: SnCl₄(g) → SnCl₃* + Cl*; face: (001)-2×1; cover of the other sites: Cl; site: the two atoms of one dimer)", "what_changes": "the crystal", "here": "Ge, at the two atoms of one dimer (bare Ge and bare Ge)"}, {"series": "dissociative adsorption, as the reaction changes (crystal: Ge; face: (001)-2×1; cover of the other sites: Cl; at the two atoms of one dimer (bare Ge and bare Ge))", "what_changes": "the reaction", "here": "SnCl₄(g) → SnCl₃* + Cl*"}], "method": {"slab": "The slab has 7 atomic layers, and was built at the bulk's r²SCAN+rVV10 lattice constants. Its lowest two layers are held, as is the underside's ending of H. The top's reconstruction and cover were chosen, and weren't tested against others. For this record DFT relaxed all but the 64 held atoms of the slab's 158 (Ge₁₁₂H₃₂Cl₁₄), in a periodic cell of 16.00 by 16.00 Å at 90° (2.56 nm²) that is 30 Å high.", "dft": "Plane-wave PAW DFT in our DFT code, with a cutoff of 510 eV (around which the plane waves fade out), the single k-point (0.25, 0.25), Gaussian smearing of 0.02 eV and a dipole correction. Each gas is one molecule in a box, at the same cutoff. Structures were converged on r²SCAN+rVV10's own forces, to 0.03 eV/Å unless a doubt says otherwise, by our optimiser, in which a learned potential only chooses the next point. Each energy is then a single point with a search for lower electronic states, magnetic ones included. The values in HSE06-D3(BJ), rev-vdW-DF2 and RPBE are such single points on r²SCAN+rVV10's structures, and not those methods' own minima or saddles. RPBE has no dispersion term, so can put a state that dispersion binds, as it does a large adsorbed molecule, far too high.", "search": "Paths were searched with the potential PET-MAD (PET-MAD-S 1.6, learned from r²SCAN without spin), with D3(BJ) added. From 2 choices of reacting atoms it relaxed 99 poses with the bonds half made, tried to climb from 5 of them to saddles, and drove the bonds from 10 other starts, and found 5 paths, repeats included. 3 of the lowest paths were then tried in DFT. The record gives one that runs downhill from the gas if there is one, and otherwise the lowest, preferring those without side reactions. Each saddle has a negative curvature in DFT, and was followed down on both sides. A lower path, or another reaction altogether, may exist. Any barrier between the gas and the path's start wasn't searched for in DFT.", "clusters": "A value “on a cluster” is the slab's in HSE06-D3(BJ), plus the named method's less HSE06-D3(BJ)'s on H12Cl4Ge9Sn, which is cut from each structure around the reacting atoms, with H on its 12 cut bonds. A gas is its own cluster. Those runs are our DFT code's, all-electron and scalar-relativistic, with the functionals in x2c-TZVPPall with added diffuse functions, and with no counterpoise correction. Whatever the cluster leaves out, such as most of a molecule's binding by dispersion, stays the hybrid's. As a test of the cut, the change from r²SCAN+rVV10 to HSE06-D3(BJ) in the barrier differs by 0.01 eV between cluster and slab, or 8% of that value.", "zero_point_terms": "They are harmonic, from the vibrations of 11 atoms at and around the reacting bonds, with all the others held. Each is for r²SCAN+rVV10's own states, and needn't suit a method whose value is between others.", "warnings": "The optimiser's points go through the program's interface for dynamics, which can warn of a trajectory's energy whenever the search jumps to an unrelated structure. A real change of electronic state at a given structure shows against its single point, and is then listed as a doubt."}, "known_errors": ["This sort of step missed our check against measurements. Against 3 measured activation energies of hydrides' and HCl's sticking on Si(001) and Ge(001), with zero-point terms added and the lowest of our mechanisms for each, r²SCAN+rVV10 was off by 0.33 eV on average (98% of their mean size), and too low in each. On the same structures the error was 0.26 eV (77%) in HSE06-D3(BJ), 0.21 eV (62%) in rev-vdW-DF2, 0.19 eV (57%) in RPBE. An apparent activation energy of sticking is only a rough measure of the saddle's energy from the gas.", "In 94 random steps of this kind, a second search with two to four times the tries found a path more than 0.1 eV lower, or one with no barrier, in 6, where barriers averaged 1.0 eV. Six slower ones hadn't ended, and neither search can find a mechanism that wasn't among its routes.", "On our structures, mostly of non-metals, VASP's single points repeated 133 of r²SCAN+rVV10's barriers to 0.008 eV on average (1% of their mean size), and 159 reaction energies to 0.012 eV (1%). A finer k-mesh moved such values by under 0.01 eV on average (under 1%), and by 0.17 eV at most.", "Energies are electronic ones, extrapolated to no smearing, with no zero-point, thermal or entropy terms and no spin–orbit coupling. They hold for this slab and coverage, and the slab's size wasn't varied for this case."], "reacting_bonds": {"site_and_mechanism": "SnCl₃ goes to a surface Ge atom and Cl to the other", "bonds_to_form": ["Sn159–Ge12", "Cl160–Ge11"], "bonds_to_break": ["Sn159–Cl160"]}, "outcome": "One saddle was found on the path.", "values": [{"quantity": "barrier", "definition": "The energy of the saddle less that of the path's start.", "eV": {"r²SCAN+rVV10": 0.14, "HSE06-D3(BJ)": 0.15, "rev-vdW-DF2": 0.19, "RPBE": 0.3, "ωB97M-V on a cluster": 0.32}, "agreement": "The slab's 3 methods with dispersion span 0.05 eV, or 36% of r²SCAN+rVV10's value.", "zero_point_term_to_add_eV": {"r²SCAN+rVV10": 0.0}}, {"quantity": "saddle's energy from the gas", "definition": "The energy of the saddle less that of the reactants apart. It's negative where the saddle lies below the gas's level.", "eV": {"r²SCAN+rVV10": -0.58, "HSE06-D3(BJ)": -0.72, "rev-vdW-DF2": -0.45, "RPBE": 0.55, "ωB97M-V on a cluster": -0.51}, "agreement": "The slab's 3 methods with dispersion agree on the sign, and span 0.27 eV, or 47% of r²SCAN+rVV10's value. RPBE, without dispersion, has the opposite sign to r²SCAN+rVV10.", "zero_point_term_to_add_eV": {"r²SCAN+rVV10": 0.02}}, {"quantity": "reverse barrier", "definition": "The energy of the saddle less that of intermediate 1. In RPBE, another of the path's saddles or minima gives a larger value, which is the one given.", "eV": {"r²SCAN+rVV10": 1.39, "HSE06-D3(BJ)": 1.45, "rev-vdW-DF2": 1.11, "RPBE": 0.87, "ωB97M-V on a cluster": 1.56}, "agreement": "The slab's 3 methods with dispersion span 0.34 eV, or 24% of r²SCAN+rVV10's value.", "zero_point_term_to_add_eV": {"r²SCAN+rVV10": -0.02}}, {"quantity": "largest rise", "definition": "Each method's own largest rise from one state to a later one, between the reactants and the products, among the states that it calculated. In r²SCAN+rVV10 it's from the path's start to the saddle.", "eV": {"r²SCAN+rVV10": 0.14, "HSE06-D3(BJ)": 0.15, "rev-vdW-DF2": 0.19, "RPBE": 0.55, "ωB97M-V on a cluster": 0.32}, "agreement": "The slab's 3 methods with dispersion span 0.05 eV, or 36% of r²SCAN+rVV10's value.", "zero_point_term_to_add_eV": {"r²SCAN+rVV10": 0.0}}, {"quantity": "adsorption energy", "definition": "The energy of the path's start less that of the reactants apart. It's negative where the gas binds, before it reacts. Only places near the reacting sites were searched.", "eV": {"r²SCAN+rVV10": -0.71, "HSE06-D3(BJ)": -0.87, "rev-vdW-DF2": -0.65, "RPBE": 0.25, "ωB97M-V on a cluster": -0.82}, "agreement": "The slab's 3 methods with dispersion agree on the sign, and span 0.22 eV, or 31% of r²SCAN+rVV10's value. RPBE, without dispersion, has the opposite sign to r²SCAN+rVV10.", "zero_point_term_to_add_eV": {"r²SCAN+rVV10": 0.02}}, {"quantity": "reaction energy", "definition": "The energy of the path's end less that of the reactants apart. It's negative where the step releases energy. The product is the minimum in which this path ends, and may not be the lowest.", "eV": {"r²SCAN+rVV10": -1.87, "HSE06-D3(BJ)": -2.07, "rev-vdW-DF2": -1.48, "RPBE": -0.31, "ωB97M-V on a cluster": -1.95}, "agreement": "The slab's 3 methods with dispersion agree on the sign, and span 0.59 eV, or 32% of r²SCAN+rVV10's value. RPBE, without dispersion, has the same sign as r²SCAN+rVV10.", "zero_point_term_to_add_eV": {"r²SCAN+rVV10": 0.03}}, {"quantity": "reaction energy to the lowest product found", "definition": "The same equation's energy, to the lowest product of a separate search over sites and conformers, which a learned potential proposed and DFT relaxed. No path to that product was calculated. This case's series take this value. Its route or site, before it relaxed: SnCl₃ goes to a surface Ge atom and Cl to the other. In it Ge11 is bonded to Cl160, Ge27, Ge23 and Ge12; Ge12 is bonded to Ge28, Ge24, Ge11 and Sn159; Sn159 is bonded to Cl163, Cl161, Cl162 and Ge12; Cl160 is bonded to Ge11. It's the lower of the two in r²SCAN+rVV10, but in RPBE the product of the plain reaction energy lies lower.", "eV": {"r²SCAN+rVV10": -1.97, "HSE06-D3(BJ)": -2.17, "rev-vdW-DF2": -1.56, "RPBE": -0.22}, "agreement": "The slab's 3 methods with dispersion agree on the sign, and span 0.61 eV, or 31% of r²SCAN+rVV10's value. RPBE, without dispersion, has the same sign as r²SCAN+rVV10."}], "rate_constants": {"about": "log₁₀ of rates in s⁻¹ over one saddle at one site, by harmonic transition-state theory. Each takes its method's energies, and r²SCAN+rVV10's quantum vibrations of the atoms that the zero-point terms cover, with those under 50 cm⁻¹ raised to that. The spread is that of the methods with dispersion. It isn't the whole error, since tunnelling, other paths, anharmonic motion and the other atoms' entropy are left out. None is given where a barrier is too low for the theory, or from a molecule that the method binds by under 3kT. They haven't been checked against measurements, and aren't rates of growth or etching.", "tables": [{"of": "From the gas over the saddle. It's for a free site and an ideal gas at 1 Torr, and holds while adsorbed molecules mostly desorb again. None is given where they would mostly fill the site.", "rates": [{"celsius": 300, "log10_per_second": {"r²SCAN+rVV10": null, "HSE06-D3(BJ)": null, "rev-vdW-DF2": 4.1, "RPBE": -4.7, "ωB97M-V on a cluster": null}}, {"celsius": 400, "log10_per_second": {"r²SCAN+rVV10": null, "HSE06-D3(BJ)": null, "rev-vdW-DF2": 3.7, "RPBE": -3.8, "ωB97M-V on a cluster": 4.1}}, {"celsius": 500, "log10_per_second": {"r²SCAN+rVV10": 4.2, "HSE06-D3(BJ)": null, "rev-vdW-DF2": 3.4, "RPBE": -3.2, "ωB97M-V on a cluster": 3.7}}]}, {"of": "From the path's start over the saddle. The molecule can desorb instead, so this doesn't rank gases by how readily they react.", "rates": [{"celsius": 300, "log10_per_second": {"r²SCAN+rVV10": 11.0, "HSE06-D3(BJ)": 10.8, "rev-vdW-DF2": 10.5, "RPBE": null, "ωB97M-V on a cluster": 9.4}, "spread_in_decades": 1.6}, {"celsius": 400, "log10_per_second": {"r²SCAN+rVV10": 11.1, "HSE06-D3(BJ)": 11.0, "rev-vdW-DF2": 10.7, "RPBE": null, "ωB97M-V on a cluster": 9.8}, "spread_in_decades": 1.3}, {"celsius": 500, "log10_per_second": {"r²SCAN+rVV10": 11.3, "HSE06-D3(BJ)": 11.2, "rev-vdW-DF2": 10.9, "RPBE": null, "ωB97M-V on a cluster": 10.1}, "spread_in_decades": 1.2}]}, {"of": "Backwards from intermediate 1 over the saddle. In RPBE another saddle or minimum gives a larger rise, so there the step is probably slower.", "rates": [{"celsius": 300, "log10_per_second": {"r²SCAN+rVV10": 0.6, "HSE06-D3(BJ)": 0.1, "rev-vdW-DF2": 3.2, "RPBE": 6.1, "ωB97M-V on a cluster": -0.8}, "spread_in_decades": 4.0}, {"celsius": 400, "log10_per_second": {"r²SCAN+rVV10": 2.5, "HSE06-D3(BJ)": 2.0, "rev-vdW-DF2": 4.6, "RPBE": 7.1, "ωB97M-V on a cluster": 1.2}, "spread_in_decades": 3.4}, {"celsius": 500, "log10_per_second": {"r²SCAN+rVV10": 3.8, "HSE06-D3(BJ)": 3.4, "rev-vdW-DF2": 5.7, "RPBE": 7.9, "ωB97M-V on a cluster": 2.7}, "spread_in_decades": 3.0}]}]}, "notes": ["Where two minima follow each other on the path, the saddle between them wasn't located. They can differ in conformation or in bonding.", "In the potential, 1 of the 5 paths that were found reached the product with no saddle."], "states": {"about": "All of these are r²SCAN+rVV10's, unless a key names another method. An atom's number is its place in the cell, and a bonded neighbour is any atom within about 1.3 times the sum of the covalent radii, which at a saddle can be a mere contact. Energies count from the surface before the step, with any arriving gas far away. An imaginary wavenumber is from DFT's curvature along a direction that the optimiser's model gave, so its size is a lower limit. Bader's charges are left out where their basins were doubtful, and on a slab with covalent bonds between like atoms, where their signs can mislead. Löwdin's are on another scale, and are too positive by the electrons that their orbitals miss, as their mean shows. A slab's gap and edges are those of the whole thin slab at its k-points, surface states and underside included, so they aren't the material's own. Those points omit Γ, so they can overstate even the slab's gap, and serve only to compare states. Where a molecule has no bound empty level, its LUMO is a state of its box. The dipole is the whole cell's, and is positive where its positive end is on top.", "in_order": [{"state": "the surface before the step", "is": "a minimum", "bonded_neighbours_Å": {"Ge11": "Ge23 2.43, Ge27 2.44, Ge12 2.53", "Ge12": "Ge11 2.53, Ge28 2.53, Ge24 2.53"}, "loewdin_charges_e": {"Ge11": 0.26, "Ge12": 0.01, "mean of all atoms": 0.03}, "gap_eV": {"r²SCAN+rVV10": 1.1, "HSE06-D3(BJ)": 1.51}, "band_edges_from_the_vacuum_eV": {"r²SCAN+rVV10": {"highest_filled": -6.46, "lowest_empty": -5.36}, "HSE06-D3(BJ)": {"highest_filled": -6.7, "lowest_empty": -5.19}}, "dipole_e_Å": -1.9}, {"state": "the arriving gas", "is": "a molecule of SnCl₄", "lengths_Å": {"Sn159–Cl160": 2.29}, "bonded_neighbours_Å": {"Sn159": "Cl160 2.29, Cl163 2.30, Cl161 2.30, Cl162 2.30", "Cl160": "Sn159 2.29"}, "loewdin_charges_e": {"Sn159": 1.33, "Cl160": -0.27, "mean of all atoms": 0.05}, "homo_lumo_gap_eV": {"r²SCAN+rVV10": 4.75, "HSE06-D3(BJ)": 5.72}}, {"state": "the path's start", "is": "a minimum", "energy_eV": -0.71, "lengths_Å": {"Sn159–Ge12": 4.25, "Cl160–Ge11": 2.57, "Sn159–Cl160": 2.39}, "bonded_neighbours_Å": {"Ge11": "Ge23 2.46, Ge27 2.46, Ge12 2.57, Cl160 2.57", "Ge12": "Ge28 2.53, Ge24 2.53, Ge11 2.57", "Sn159": "Cl163 2.28, Cl162 2.28, Cl161 2.28, Cl160 2.39", "Cl160": "Sn159 2.39, Ge11 2.57"}, "loewdin_charges_e": {"Ge11": 0.22, "Ge12": -0.05, "Sn159": 1.3, "Cl160": -0.15, "mean of all atoms": 0.03}, "gap_eV": {"r²SCAN+rVV10": 1.32, "HSE06-D3(BJ)": 1.8}, "dipole_e_Å": -1.39}, {"state": "the saddle", "is": "a saddle", "energy_eV": -0.58, "lengths_Å": {"Sn159–Ge12": 3.45, "Cl160–Ge11": 2.4, "Sn159–Cl160": 2.48}, "angles_deg": {"Cl160–Sn159–Ge12": 77, "Sn159–Cl160–Ge11": 105}, "imaginary_wavenumber_per_cm": 52, "bonded_neighbours_Å": {"Ge11": "Cl160 2.40, Ge23 2.44, Ge27 2.44, Ge12 2.52", "Ge12": "Ge11 2.52, Ge28 2.53, Ge24 2.53", "Sn159": "Cl163 2.29, Cl162 2.29, Cl161 2.31, Cl160 2.48", "Cl160": "Ge11 2.40, Sn159 2.48"}, "loewdin_charges_e": {"Ge11": 0.22, "Ge12": -0.09, "Sn159": 1.22, "Cl160": -0.11, "mean of all atoms": 0.03}, "gap_eV": {"r²SCAN+rVV10": 1.2, "HSE06-D3(BJ)": 1.64}, "dipole_e_Å": -1.77}, {"state": "intermediate 1", "is": "a minimum", "energy_eV": -1.97, "lengths_Å": {"Sn159–Ge12": 2.63, "Cl160–Ge11": 2.15, "Sn159–Cl160": 4.3}, "bonded_neighbours_Å": {"Ge11": "Cl160 2.15, Ge27 2.44, Ge23 2.45, Ge12 2.50", "Ge12": "Ge28 2.45, Ge24 2.46, Ge11 2.50, Sn159 2.63", "Sn159": "Cl163 2.31, Cl161 2.31, Cl162 2.36, Ge12 2.63", "Cl160": "Ge11 2.15"}, "loewdin_charges_e": {"Ge11": 0.34, "Ge12": -0.07, "Sn159": 1.06, "Cl160": -0.19, "mean of all atoms": 0.03}, "gap_eV": {"r²SCAN+rVV10": 1.74, "HSE06-D3(BJ)": 2.14}, "dipole_e_Å": -2.12}, {"state": "the path's end", "is": "a minimum", "energy_eV": -1.87, "lengths_Å": {"Sn159–Ge12": 2.66, "Cl160–Ge11": 2.16, "Sn159–Cl160": 4.02}, "bonded_neighbours_Å": {"Ge11": "Cl160 2.16, Ge27 2.44, Ge23 2.45, Ge12 2.52", "Ge12": "Ge24 2.47, Ge28 2.47, Ge11 2.52, Sn159 2.66", "Sn159": "Cl163 2.31, Cl161 2.32, Cl162 2.32, Ge12 2.66", "Cl160": "Ge11 2.16"}, "loewdin_charges_e": {"Ge11": 0.33, "Ge12": -0.08, "Sn159": 1.06, "Cl160": -0.19, "mean of all atoms": 0.03}, "gap_eV": {"r²SCAN+rVV10": 1.73, "HSE06-D3(BJ)": 2.13}, "dipole_e_Å": -2.21}]}, "structures": {"about": "Positions in Å of the reacting groups and the atoms that hold them, with the vacuum along +z. The slab is periodic in its plane, so two bonded atoms may be printed a cell apart. The minima and saddles are r²SCAN+rVV10's.", "the path's start": "Ge11 9.03 8.00 15.15; Ge12 11.51 8.00 15.85; Ge23 8.10 6.00 14.07; Ge24 11.89 6.16 14.15; Ge27 8.10 10.00 14.07; Ge28 11.89 9.84 14.15; Sn159 9.00 8.00 19.27; Cl160 7.64 8.00 17.31; Cl161 7.46 8.00 20.96; Cl162 10.28 6.12 19.22; Cl163 10.27 9.89 19.23", "the saddle": "Ge11 8.90 8.00 15.12; Ge12 11.33 8.00 15.79; Ge23 8.09 5.96 14.06; Ge24 11.89 6.13 14.18; Ge27 8.09 10.04 14.06; Ge28 11.89 9.87 14.18; Sn159 9.80 7.99 18.88; Cl160 7.90 8.00 17.30; Cl161 8.36 7.98 20.68; Cl162 10.95 6.02 19.05; Cl163 10.92 9.98 19.06", "the path's end": "Ge11 8.68 8.02 15.30; Ge12 11.19 8.00 15.45; Ge23 8.07 5.99 14.08; Ge24 11.89 6.01 14.16; Ge27 8.09 10.02 14.03; Ge28 11.91 9.98 14.13; Sn159 11.69 7.63 18.03; Cl160 7.78 8.17 17.25; Cl161 10.12 6.18 18.92; Cl162 13.71 6.51 18.24; Cl163 11.76 9.41 19.50"}, "run_times": ["relaxations with the learned potential PET-MAD and D3(BJ) (158 atoms): 47 s on 8 vCPUs (AMD EPYC).", "r²SCAN+rVV10 relaxation in our DFT code, with the learned potential PET-MAD choosing the steps, 7 runs (158 to 163 atoms): 113 to 621 s each on 16 vCPUs (AMD EPYC, Intel Xeon).", "r²SCAN+rVV10 single point in our DFT code, with a search for lower electronic states, 11 runs (158 to 163 atoms): 208 to 830 s each on 16 vCPUs (AMD EPYC, Intel Xeon).", "search for the step's paths with the learned potential PET-MAD and D3(BJ) (163 atoms): 4,209 s on 16 vCPUs (AMD EPYC).", "r²SCAN+rVV10 relaxation of a molecule in our DFT code, with the learned potential PET-MAD choosing the steps (5 atoms): 12 s on 8 vCPUs (AMD EPYC).", "r²SCAN+rVV10 single point of a molecule in our DFT code, with a search for lower electronic states (5 atoms): 16 s on 8 vCPUs (AMD EPYC).", "r²SCAN+rVV10 search for saddles and their ends in our DFT code, with the learned potential PET-MAD choosing the steps (163 atoms): 5,806 s on 16 vCPUs (AMD EPYC).", "search for the lowest product with the learned potential PET-MAD and D3(BJ) (163 atoms): 243 s on 16 vCPUs (Intel Xeon).", "rev-vdW-DF2 single point in our DFT code, with a search for lower electronic states, 2 runs (158 to 163 atoms): 186 to 205 s each on 16 vCPUs (AMD EPYC).", "RPBE single point in our DFT code, with a search for lower electronic states, 2 runs (158 to 163 atoms): 209 to 459 s each on 16 vCPUs (AMD EPYC, AMD EPYC 9755).", "HSE06-D3(BJ) single point in our DFT code, with a search for lower electronic states, 2 runs (158 to 163 atoms): 41 to 45 s each on one H100.", "ωB97M-V single point in our DFT code, with a search for lower electronic states (163 atoms): 153 s on one H100.", "rev-vdW-DF2 single point of a molecule in our DFT code, with a search for lower electronic states (5 atoms): 15 s on 8 vCPUs (AMD EPYC).", "RPBE single point of a molecule in our DFT code, with a search for lower electronic states (5 atoms): 8 s on 8 vCPUs (AMD EPYC).", "HSE06-D3(BJ) single point of a molecule in our DFT code, with a search for lower electronic states (5 atoms): 21 s on 8 vCPUs (AMD EPYC).", "rev-vdW-DF2 single points on 4 structures in our DFT code, with a search for lower electronic states (163 atoms): 1,616 s on 16 vCPUs (AMD EPYC 9755).", "RPBE single points on 4 structures in our DFT code, with a search for lower electronic states (163 atoms): 783 s on 16 vCPUs (AMD EPYC).", "HSE06-D3(BJ) single points on 4 structures in our DFT code, with a search for lower electronic states (163 atoms): 173 s on one H100.", "r²SCAN+rVV10 force constants by finite differences in our DFT code, 5 runs (158 to 163 atoms): 1,550 to 5,325 s each on 16 vCPUs (AMD EPYC, Intel Xeon, Intel Xeon 6975P-C).", "r²SCAN+rVV10 force constants by finite differences in our DFT code (5 atoms): 138 s on 8 vCPUs (AMD EPYC).", "single points of a molecule or a capped cluster in HSE06-D3(BJ), ωB97M-V, r²SCAN+rVV10, in a triple-zeta basis, in our DFT code, 2 runs (5 to 21 atoms): 7 to 43 s each on 8 vCPUs (AMD EPYC).", "single points of a molecule or a capped cluster in HSE06-D3(BJ), ωB97M-V, r²SCAN+rVV10, in a triple-zeta basis, in our DFT code, 4 runs (26 atoms): 37 to 47 s each on 16 vCPUs (AMD EPYC, Intel Xeon)."]}